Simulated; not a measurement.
{"formula": "AgAsS2", "space_group": "R-3", "property": "lattice thermal conductivity", "of": {"temperature_K": 600}, "method": {"name": "the phonons' Boltzmann equation with three-phonon, four-phonon and isotope scattering, and wave-like tunnelling between branches, on forces from r²SCAN", "program": "The DFT code, phono3py 4.13 and FourPhonon 1.3, with our own scripts for the force constants", "known_error": "In our tests near 300 K, some in PBEsol, crystals that were too anharmonic for this method or had imaginary modes came out at 0.3 to 4 times the measured value."}, "notes": ["An element's sites are numbered in the order in which the structure lists them.", "Wavevectors q are in the reciprocal axes of the conventional cell.", "The remaining notes are on the crystal's structure and ground state.", "r²SCAN puts Cu's and Ag's filled d levels too high, so such a compound's gap is typically 0.6 to 1.1 eV too narrow, and can close."], "caution": "Some of these results are doubtful; see the notes after them.", "structure": {"cell": {"a": 13.924, "c": 9.473}, "sites": [["Ag", "18f", -0.0013, 0.4144, 0.1805], ["As", "18f", 0.0443, 0.8801, 0.7995], ["S", "18f", 0.0244, 0.5839, 0.329], ["S", "18f", 0.0424, 0.8811, 0.3161]], "relaxed_in": "r²SCAN", "starting_structure": "a measured one from the Crystallography Open Database"}, "values": {"conductivity_W_per_m_K": null}, "ground_state": {"method": "r²SCAN", "program": "dft", "energy_above_hull_meV_per_atom": 0, "magnetic_order": "none"}, "notes_on_the_results": {"notes": ["The conductivity isn't settled, since at 600 K the calculated widths of its phonons are on average 14.4% of their frequencies, and we trust this perturbation theory only up to 8%. Without four-phonon scattering, whose calculated rates are unsure once they are so high, the mean width would be 8.9%. The fitted force constants give no imaginary phonon.", "The solution itself came to 0.41 W/(m K), as a mean over directions. That and the figures below may be far off, and count as no values. In our tests, crystals that were too anharmonic mostly came out at 0.4 to 0.9 times their measured conductivities, but CuI at 4 times. The force constants were fitted to the forces in 58 randomly displaced supercells, with Born charges found by perturbation theory with r²SCAN.", "By direction, the solution came to 0.46 W/(m K) in the plane of a and b, and 0.30 along c.", "The heat capacity is 1.84 MJ/(m³ K). In displacements as large as classical thermal motion's, the cubic forces are 29% of the harmonic ones. The strongest bonds set that figure, which says little of a loosely held atom. Over all the modes, most of which carry little heat, the phonons' widths are on average 14.4% of their frequencies, and would be 8.9% without four-phonon scattering. Four-phonon collisions make 26% of the scattering of those that carry the heat.", "Half of the heat is carried by phonons below 21 cm⁻¹, and nine tenths below 37, in a spectrum that reaches 389 and whose widest gap runs from 238 to 270. Half is carried by free paths of over 17 nm, in modes that hold 0.23% of the heat capacity. Half is carried by phonons that are faster than 1.6 km/s, and half by those that live longer than 6.8 ps. These medians follow whichever modes still carry the heat, so more scattering can raise them.", "By frequency, in steps of 10 cm⁻¹ from zero, the shares of the heat are 6, 36, 43, 5, 1, 2 and 1%, with 5% above 70. By branch, counted from the lowest at each wavevector, the first 6 carry 35, 26, 29, 1, 0 and 1%, and the other 66 together 9%.", "These are the 8 modes with the largest shares of the heat on this mesh of 375 wavevectors, each with its number of equivalent wavevectors, its frequency, speed and lifetime, and their joint share: branch 3 at q = (1/5, 0, 0), ×6, 21 cm⁻¹, 3.6 km/s, 9.0 ps, 11.0%; branch 1 at q = (1/5, 0, 0), ×6, 9 cm⁻¹, 1.7 km/s, 23 ps, 6.4%; branch 3 at q = (1/5, 0, 1/5), ×6, 28 cm⁻¹, 3.1 km/s, 5.6 ps, 5.5%; branch 3 at q = (0, 1/5, 1/5), ×6, 27 cm⁻¹, 2.8 km/s, 6.7 ps, 5.5%; branch 3 at q = (0, 0, 1/5), ×2, 17 cm⁻¹, 2.3 km/s, 21 ps, 5.3%; branch 2 at q = (1/5, 0, 0), ×6, 11 cm⁻¹, 2.0 km/s, 12 ps, 4.3%; branch 2 at q = (1/5, 0, 1/5), ×6, 15 cm⁻¹, 1.6 km/s, 12 ps, 3.4%; branch 1 at q = (1/5, 0, 1/5), ×6, 12 cm⁻¹, 1.3 km/s, 18 ps, 3.1%. The modes nearest Γ also stand for the longer waves that the mesh misses, so their shares, and those of the lowest frequencies, depend on the mesh. The four-phonon rates are sampled at random, so the lifetime and share of a mode that is scattered mostly that way can be far off.", "It would be 20% higher without four-phonon scattering, the same with one isotope of each element, and the same by relaxation times. Tunnelling between modes gives 50% of it, or 0.20 W/(m K), which is left out of the shares of the heat above. Our own correction for the longest sound waves, which phono3py's mesh samples poorly, gives 11% of the conductivity. In grains of 100 nm, whose walls scatter every phonon, it is 0.37 W/(m K), or 90% as much. That includes 0.20 W/(m K) of tunnelling, which was calculated again with the walls' scattering added to the modes' widths. Of the heat in those grains, tunnelling aside, half is carried below 21 cm⁻¹ and nine tenths below 46, and the lowest three branches carry 88%. With tunnelling, the conductivity within such a grain is 0.43 W/(m K) along a, 0.43 along b and 0.26 along c. Tunnelling isn't calculated again for the mean values without four-phonon scattering and with one isotope of each element, but is held at 0.20 W/(m K).", "By the fitted force constants, the lowest optical mode at Γ is 34 cm⁻¹, with 74% of its kinetic energy on Ag, 15% on As and 11% on S; and the lowest mode of the waves that double the cell, at q = (1/2, 0, 1/2), is 24 cm⁻¹, with 52% of its kinetic energy on Ag, 25% on As and 23% on S (13% on S2). Under 40 cm⁻¹ the fit can be off by tens of cm⁻¹, and can hide a weak instability. A mode can be low because its atoms are heavy, so these shares needn't show which atom is held most loosely.", "At 600 K its phonons are strongly damped. Heat then also shifts their frequencies, which is left out, and can change the value by a third or more.", "A separate calculation of its harmonic spectrum, by frozen waves, found no imaginary mode at its own wavevectors."]}, "run_times": {"this_property": ["Drawing of randomly displaced supercells: 2 s on 4 vCPUs (Intel Xeon).", "r²SCAN single point, 62 runs: from 14 s (96 atoms, 2 k-points) to 2.3 min (120 atoms, 12 k-points) on 16 vCPUs, summing to 35 min.", "r²SCAN DFPT permittivity and Born charges with their ground state (24 atoms, 28 k-points, further k-points of its own for the field's response): 52 s on 16 vCPUs (AMD EPYC).", "phono3py and FourPhonon, phonon Boltzmann transport with three-phonon scattering and randomly sampled four-phonon processes, after a fit of force constants to given forces (24 atoms, 375 three-phonon q-points): 6.7 min on 16 vCPUs (AMD EPYC).", "Together these used 11 vCPU-hours."]}}